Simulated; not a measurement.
{"formula": "Ti", "space_group": "Cmcm", "property": "Bader charges", "method": {"name": "r²SCAN, with Bader's analysis of an all-electron density by linearised augmented plane waves (LAPW), on the structure that was relaxed by PAW", "program": "The DFT code, after a first analysis in the DFT code", "known_error": "LAPW is used since a first analysis by PAW showed a very flat density between the atoms. There a small change of the density can create, remove or multiply the electrons outside the atoms, and the DFT code warns that even a small error or strain can change an atom's charge by over 1 e. We give no figure for LAPW's own error, and these values are for one functional, one volume and one k-mesh, and for its default basis. A larger basis can still change or remove a faint maximum."}, "notes": ["Sites are numbered by element in the order of the structure's list, and are given only where an element's atoms differ by 0.05 e or more.", "A Bader charge is not an oxidation state: in a salt it's usually smaller, and in an alloy it also counts how the atoms share the space.", "Our own script averages the atoms' charges, and gives any maximum of the density on a bond between two like atoms of a non-metal or metalloid to those atoms.", "Electrons between the atoms, as in an electride, count as an atom's unless the density has a maximum there."], "caution": "The crystal's structure or ground state is in some doubt; see the notes after the results.", "structure": {"cell": {"a": 2.811, "b": 10.767, "c": 4.56}, "sites": [["Ti", "4c", 0, 0.0631, 0.25], ["Ti", "4c", 0, 0.3178, 0.25]], "relaxed_in": "r²SCAN", "starting_structure": "a calculated one from the Alexandria database"}, "values": {"mean_charges_e": {"Ti": 0.0}, "charges_of_unlike_sites_e": {"Ti1": -0.44, "Ti2": 0.44}, "mean_basin_volumes_Å3": {"Ti": 17.3}}, "ground_state": {"method": "r²SCAN", "program": "dft", "energy_above_hull_meV_per_atom": 29, "magnetic_order": "ferrimagnetic", "kind_of_order_is_decided_in_this_method": false}, "notes_on_the_results": {"notes": ["LAPW finds no maxima of the density that belong to no atom, but a small change of the density could create some.", "A run by PAW on the same build, with a cutoff of 700 eV, has no electrons outside the atoms, and the same charges within 0.01 e.", "The LAPW run was spin-polarised, and its cell of 4 atoms ended with an absolute magnetisation of 2.00 μB, for the first analysis's 1.90.", "The remaining notes are on the crystal's structure and ground state.", "The crystal lies 29 meV per atom above another structure of this formula, one from the Materials Project in space group P6/mmm.", "DFT often gives a metal weak moments that the real one lacks, so this one's may not be real."]}, "run_times": {"this_property": ["r²SCAN single point with Bader charges (4 atoms, 3,072 k-points, spin-polarised): 39 s on 16 vCPUs (AMD EPYC).", "r²SCAN all-electron LAPW single point with Bader charges (4 atoms, 3,072 k-points, spin-polarised): 9.8 min on 4 vCPUs (Intel Xeon).", "r²SCAN single point with Bader charges (4 atoms, 3,072 k-points, spin-polarised, 700 eV cutoff): 99 s on 4 vCPUs (Intel Xeon).", "Together these used 56 vCPU-minutes."]}}